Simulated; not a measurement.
{"formula": "Ca4AsSe2Cl", "space_group": "I4/mmm", "property": "relaxed structure and formation energy", "method": {"name": "r²SCAN+rVV10", "program": "dft"}, "notes": ["A learned potential took the relaxation's first steps, and DFT finished it. No distortion of lower symmetry was looked for, except any that an order of spins or orbitals brings, so the crystal may be unstable against one.", "The hull is built from a list of measured and predicted phases of these elements, in the same method. Most of those were relaxed by a learned potential and then loosely by DFT, which in a few left the potential's cell as it was.", "A label such as Ca1 counts that element's sites, in the structure's order.", "Our list of phases has no other structure of this formula, so none was compared.", "The gap in r²SCAN+rVV10 is typically 20 to 30% too narrow, by our tests."], "values": {"formation_energy_eV_per_atom": -2.157, "energy_above_hull_meV_per_atom": 3, "cohesive_energy_eV_per_atom": 4.49, "band_gap_eV": 1.74, "gap_is_direct": true, "least_direct_gap_eV": 1.74, "density_g_per_cm3": 3.47, "volume_Å3_per_atom": 25.66, "magnetic_order": "none", "dimensions_of_bonding": 3, "is_polar": false, "nearest_neighbours_Å": {"Ca–As": 2.83, "Ca–Cl": 2.93, "Ca–Se": 2.94}, "neighbours": {"Ca1": "2 As at 2.93 Å, 2 Cl at 2.93 Å and 2 Se at 2.98 Å [CaAs₂Cl₂Se₂ octahedron]", "Ca2": "1 As at 2.83 Å, 4 Se at 2.94 Å and 1 Cl at 3.13 Å [CaAsSe₄Cl octahedron]", "As": "6 Ca (2 at 2.83 and 4 at 2.93 Å)", "Se": "6 Ca (4 at 2.94 and 2 at 2.98 Å)", "Cl": "6 Ca (4 at 2.93 and 2 at 3.13 Å)"}, "lowest_mixture_of_other_formulas": [{"formula": "CaSe", "space_group": "Fm-3m", "share_of_atoms": 0.5, "formation_energy_eV_per_atom": -2.337, "structure_is_from": "the Materials Project"}, {"formula": "Ca2AsCl", "space_group": "I4_1/amd", "share_of_atoms": 0.5, "formation_energy_eV_per_atom": -1.984, "structure_is_from": "our own calculations"}], "energy_above_that_mixture_meV_per_atom": 3}, "structure": {"cell": {"a": 5.866, "c": 11.932}, "sites": [["Ca", "4c", 0, 0.5, 0], ["Ca", "4e", 0, 0, 0.2373], ["As", "2a", 0, 0, 0], ["Se", "4d", 0, 0.5, 0.25], ["Cl", "2b", 0, 0, 0.5]], "relaxed_in": "r²SCAN+rVV10", "before_relaxation": {"source": "a calculated one from the Alexandria database", "space_group": "I4/mmm", "cell": {"a": 5.903, "c": 12.209}, "sites": [["Ca", "4c", 0, 0.5, 0], ["Ca", "4e", 0, 0, 0.2344], ["As", "2a", 0, 0, 0], ["Se", "4d", 0, 0.5, 0.25], ["Cl", "2b", 0, 0, 0.5]]}}, "notes_on_the_results": {"notes": ["Through its 2 As, 2 Se and 2 Cl, Ca1 shares edges with 12 Ca, and corners with 6 Ca (Ca–As/Cl/Se–Ca 180°). Through its 1 As, 4 Se and 1 Cl, Ca2 shares edges with 12 Ca, and corners with 6 Ca (Ca–As/Se/Cl–Ca 174 to 180°).", "The formation energy is relative to fcc Ca, grey As, trigonal Se and Cl₂ molecules.", "No moments survive from a start with parallel spins.", "The band gap is direct, at Γ. The valence bands are as high at the zone-boundary point k = (0, 0, 1), to within 0.01 eV. Here k is in the reciprocal axes of the conventional cell."], "on_the_method": {"known_error": "On compounds with a large volume per atom in our tests, it missed measured formation enthalpies by 0.06 eV per atom and volumes by 1.7% on average. Its competing phases and elements may have used any of our builds. Put on one zero, their energies agreed within 0.13 meV per atom in nine of ten, but about one magnetic run in fifty ended in another state."}}, "run_times": {"relaxation_and_ground_state": ["The learned potential PET-MAD, first guess at the structure, which DFT may not use (8 atoms): 14 s on 4 vCPUs (AMD EPYC).", "r²SCAN+rVV10 single point, 2 runs (8 atoms): 10 s (200 k-points) and 14 s (75 k-points, spin-polarised) on 4 vCPUs (Intel Xeon).", "r²SCAN+rVV10 relaxation (8 atoms, 75 k-points, 5 steps): 14 s on 4 vCPUs (Intel Xeon).", "r²SCAN+rVV10 single point with band energies, 2 runs (8 atoms, 75 k-points): 10 s (bands at 19 k-points) and 17 s (bands at 49 k-points) on 4 vCPUs (Intel Xeon).", "Together these used 5.3 vCPU-minutes."]}}